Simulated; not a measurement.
{"formula": "Ta0.25Mo0.75", "space_group": "Im-3m", "property": "random alloy", "of": {"alloy": "Ta1-xMox", "x": 0.75}, "method": {"name": "r²SCAN on a special quasirandom cell of 60 atoms, at 0 K and without the entropy of mixing", "program": "The DFT code, and icet 4.0 for the arrangement", "known_error": "In our tests on six alloys of two metals, the mixing energy missed the measured or fitted one by 17 meV per atom on average, and by 48 in Cu–Au."}, "notes": ["Neither end member was found to have moments, and the cell was calculated without spin.", "The distances are means over each shared site's 8 nearest atoms.", "The formation energy is relative to bcc Mo and bcc Ta."], "values": {"mixing_energy_meV_per_atom": -106.4, "interaction_parameter_eV_per_shared_site": -0.567, "formation_energy_eV_per_atom": -0.105, "density_g_per_cm3": 12.05, "volume_Å3_per_atom": 16.15, "volume_above_vegards_law_percent": -0.4, "mean_nearest_neighbour_distances_Å": {"Ta–Ta": 2.82, "Ta–Mo": 2.77, "Mo–Mo": 2.75}}, "structure": {"cell": {"a": 3.185}, "sites": [[{"Ta": 0.25, "Mo": 0.75}, "2a", 0, 0, 0]], "relaxed_in": "r²SCAN", "starting_structure": "one between the relaxed Ta and Mo, both begun in the structure of Ta, which is a measured one from the Crystallography Open Database"}, "ground_state": {"method": "r²SCAN", "program": "dft", "energy_above_hull_meV_per_atom": 35}, "notes_on_the_results": {"notes": ["Among measured and predicted phases the hull is of TaMo4 (I4/mmm) and TaMo2 (I4/mmm), and lies 141 meV per atom below the end members in this structure, from which the mixing energy is taken.", "The mixing energy takes the end members on their usual meshes, and would be −105.5 meV per atom with them on the cell's own k-points. In our tests on small cells of metals, the k-points left errors of up to 4 meV per atom in the mixing energy.", "The structure is the supercell's average, in Ta's symmetry, and the atoms lie up to 0.07 Å from its sites. A learned potential took the relaxation's first steps, and DFT finished it.", "Another structure of this formula, one from Alexandria in space group Imma, lies 34 meV per atom below the crystal. That structure has a formation energy of −0.138 eV per atom and 16.1 Å³ per atom, and is listed with 8 atoms in its primitive cell. On its own mesh of k-points, that structure's gap is zero in r²SCAN."]}, "run_times": {"this_property": ["r²SCAN single point, 13 runs: from 1 s (1 atom, 15×15×15 k-mesh, light settings) to 19 s (1 atom, 6,000 k-points) on 4 vCPUs, summing to 61 s.", "r²SCAN single point (60 atoms, 100 k-points): 22 min on 16 vCPUs (Intel Xeon).", "r²SCAN relaxation, 5 runs (1 atom): from 4 s (14×14×14 k-mesh, 5 steps) to 11 s (24×24×24 k-mesh, 4 steps) on 4 vCPUs, summing to 33 s.", "r²SCAN relaxation (60 atoms, 48 k-points, 5 steps): 31 min on 16 vCPUs (AMD EPYC).", "r²SCAN single point with band energies, 2 runs (1 atom, 14×14×14 k-mesh): 2 s (bands at 376 k-points) and 2 s (bands at 413 k-points) on 4 vCPUs (Intel Xeon).", "r²SCAN single point with density of states (1 atom, 20×20×20 k-mesh): 2 s on 4 vCPUs (Intel Xeon).", "r²SCAN+SOC single point with density of states (1 atom, 20×20×20 k-mesh): 8 s on 4 vCPUs (Intel Xeon).", "The learned potential PET-MAD, first guess at the structure, which DFT may not use (1 atom): 10 s on 4 vCPUs (AMD EPYC).", "The learned potential PET-MAD, relaxations of the shaken end members, with the choice of their supercell (60 atoms): 46 s on 4 vCPUs (AMD EPYC).", "icet and the learned potential PET-MAD, search for a special quasirandom structure, and its relaxation to start DFT from (60 atoms): 28 s on 4 vCPUs (AMD EPYC).", "Together these used 14 vCPU-hours.", "Of these, the runs added for a random alloy's supercell used 14 vCPU-hours.", "Its runs, timed or not, include those on its pure end members."]}}